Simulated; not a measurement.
{"formula": "Zr2CoNi", "space_group": "P-1", "property": "magnetic ground state among collinear orders", "method": {"name": "r²SCAN", "program": "dft", "known_error": "On metals of V to Ni other than oxides and halides in our tests, it told rightly whether a magnet has a net moment or is an antiferromagnet in 82 of 96, made strong magnets' net moments 14% too large on average, and gave moments to 13 of 22 that have no magnetic order. Its competing phases and elements may have used any of our builds. Put on one zero, their energies agreed within 0.13 meV per atom in nine of ten, but about one magnetic run in fifty ended in another state."}, "notes": ["r²SCAN puts the magnetic metals Cr, Fe and Co too low in energy beside many of their compounds, so one that has been made can seem unstable, most of all where that element is among its competing phases."], "caution": "Some of these results are doubtful; see the notes after them.", "values": {"magnetic_order": "none", "kind_of_order_is_decided_in_this_method": true, "net_moment_μB_per_formula_unit": 0.0}, "structure": {"cell": {"a": 5.201, "b": 5.199, "c": 5.195, "alpha": 102.34, "beta": 101.62, "gamma": 101.67}, "sites": [["Zr", "2i", 0.2186, 0.3093, 0.045], ["Zr", "2i", 0.2247, 0.8025, 0.5685], ["Co", "2i", 0.3255, 0.8416, 0.0963], ["Ni", "2i", 0.3345, 0.3236, 0.5688]], "relaxed_in": "r²SCAN", "starting_structure": "a calculated one from the Alexandria database"}, "ground_state": {"method": "r²SCAN", "program": "dft", "energy_above_hull_meV_per_atom": 60}, "notes_on_the_results": {"notes": ["Another structure of this formula, one from the Materials Project in space group Amm2, lies 13 meV per atom below the crystal.", "No lower state came from starting with parallel or opposed spins."]}}